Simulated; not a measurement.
{"material": "3 layers of InSe, stacked as AbbA CaaC AbbA", "series": ["3 layers of InSe: the stacking changes", "InSe in alternating (ABA) stacking: the number of layers changes"], "method": "Plane-wave PAW DFT in VASP, with static nuclei and a dipole correction, for a free-standing stack. It's relaxed in r²SCAN+rVV10 at 380 eV and 9×9 k-points, and again in each of rev-vdW-DF2, optB86b-vdW and LDA, on that method's own lattice. The lattice is the lone layer's. HSE06-D3(BJ) gives single points on the r²SCAN+rVV10 structures, at 350 eV and 6×6 k-points. Levels are generalised Kohn–Sham ones, on the mesh and the lines of symmetry, or for HSE06 on its mesh and at the main method's edges and valleys. Spin–orbit coupling is left out unless it's named, and starts with spin were tried in r²SCAN+rVV10. Each layer's type of structure is assumed, and it may never have been made in that form. The stacking is chosen, and keeps its threefold symmetry. It needn't be the lowest. The FFT grids are set by hand, so that compared runs share them, and VASP warns wherever one is under its accurate size.", "definitions": "A stacking's letters are its planes' sites from the bottom, with capitals for the anions and a space between layers. Two layers are parallel if the sites run the same way from the first plane of each to its second. The binding energy is against the layers alone on the same lattice, per area of one interface, and a spacing is between the facing planes of atoms. The potential's step is the electrostatic potential in the vacuum above less that below, and so is positive where the dipole points up. An electron's vacuum level is that much higher below than above. The polarisation is the dipole per area, which is ε₀ times the step. The moved electrons are those that cross the middle of a gap as the layers are put together.", "known_errors": ["Against measurements, r²SCAN+rVV10's mean absolute error, as a share of their mean, is 16% for the steps of BN's and four dichalcogenides' parallel stacks of 2 to 6 layers (chiefly Wang et al., arXiv:2108.07659, and Cao et al., arXiv:2407.20303; 14 values, mostly too low; 18% in changes between like cases, with 13 of 16 the right way; mark met); 0.3% for hexagonal layers' lattice constants, against their bulk crystals' (11 values, mostly too high; 2.2% in changes between like cases, with 53 of 53 the right way; mark met); 1.6% for the distances between layers' middles, against their bulk crystals' (13 values, mostly too high; 3.4% in changes between like cases, with 67 of 67 the right way; mark met). The marks are our own, and were set beforehand.", "r²SCAN+rVV10's steps are 10% off measured ones in bilayers and 20% in thicker stacks, for BN and dichalcogenides. It puts MoS₂'s above those of WS₂, MoSe₂ and WSe₂, where the one study of all four puts it lowest.", "The LDA has no long-range dispersion. Its binding energies in an early sample of bilayers differ from r²SCAN+rVV10's by 34% (144 cases, mostly below, and 50% at worst).", "Band edges and gaps weren't checked against measurements. These methods' gaps, HSE06's included, are usually under a free layer's quasiparticle gap."], "layers": [{"layer": "InSe", "structure": "of GaSe's type", "r²SCAN+rVV10": {"own_lattice_constant_A": 4.005, "strain_percent": 0.0, "size_of_its_own_step_V": 0.0}}], "each_layer_against_the_one_below": ["parallel", "parallel"], "lattice_constant_A": {"r²SCAN+rVV10": 4.005, "rev-vdW-DF2": 4.035, "optB86b-vdW": 4.022, "LDA": 3.951}, "binding_energy_meV_per_A2": {"r²SCAN+rVV10": 14.85, "LDA": 10.24}, "spacings_from_the_bottom_A": {"r²SCAN+rVV10": [3.122, 3.122], "rev-vdW-DF2": [3.009, 3.009], "optB86b-vdW": [3.013, 3.013], "LDA": [2.873, 2.873]}, "potential's_step_mV": {"r²SCAN+rVV10": 0.0, "rev-vdW-DF2": 0.0, "optB86b-vdW": 0.0, "LDA": 0.0, "HSE06-D3(BJ)": 0.0}, "methods_agree_on_its_sign": "too small to tell", "polarisation_pC_per_m": {"r²SCAN+rVV10": 0.0, "rev-vdW-DF2": 0.0, "optB86b-vdW": 0.0, "LDA": 0.0, "HSE06-D3(BJ)": 0.0}, "rise_of_the_mean_potential_at_the_atoms_from_each_layer_to_the_next_mV": {"r²SCAN+rVV10": [15.1, -15.1], "rev-vdW-DF2": [29.3, -29.3], "rev-vdW-DF2 with spin–orbit coupling": [29.5, -29.5], "optB86b-vdW": [28.1, -28.1], "LDA": [34.8, -34.7], "HSE06": [12.6, -12.6]}, "electrons_moved_up_across_each_gap_1e12_per_cm2": {"r²SCAN+rVV10": [-0.44, 0.44]}, "gap_eV": {"r²SCAN+rVV10": 1.297, "rev-vdW-DF2": 0.723, "rev-vdW-DF2 with spin–orbit coupling": 0.705, "optB86b-vdW": 0.8, "LDA": 0.815, "HSE06": 1.632}, "valence_and_conduction_edges_against_the_vacuum_above_eV": {"r²SCAN+rVV10": [-5.794, -4.497], "rev-vdW-DF2": [-5.702, -4.979], "rev-vdW-DF2 with spin–orbit coupling": [-5.675, -4.97], "optB86b-vdW": [-5.678, -4.878], "LDA": [-5.629, -4.814], "HSE06": [-6.002, -4.37]}, "their_places": {"r²SCAN+rVV10": ["0.11 of the way from Γ to K, with 26%, 48% and 26% on the layers from the bottom", "Γ, with 31%, 39% and 31% on the layers from the bottom"], "rev-vdW-DF2 with spin–orbit coupling": ["0.15 of the way from Γ to K, with 26%, 47% and 26% on the layers from the bottom", "Γ, with 33%, 34% and 33% on the layers from the bottom"], "HSE06": ["0.13 of the way from Γ to M, with 25%, 49% and 25% on the layers from the bottom", "Γ, with 30%, 40% and 30% on the layers from the bottom"]}, "r²SCAN+rVV10_structure": {"cell_A": [[3.4685, -2.0026, 0.0], [3.4685, 2.0026, 0.0], [0.0, 0.0, 37.0]], "fractional_positions": {"Se": "0.0000 0.0000 0.1989; 0.0000 0.0000 0.3434; 0.6667 0.6667 0.4278; 0.6667 0.6667 0.5722; 0.0000 0.0000 0.6566; 0.0000 0.0000 0.8011", "In": "0.3333 0.3333 0.2334; 0.3333 0.3333 0.3088; 0.0000 0.0000 0.4623; 0.0000 0.0000 0.5377; 0.3333 0.3333 0.6912; 0.3333 0.3333 0.7666"}}, "run_times": ["r²SCAN+rVV10 relaxation in VASP, 3 runs (4 atoms): 139 to 314 s each on 8 vCPUs (AMD EPYC, Intel Xeon).", "r²SCAN+rVV10 relaxation in VASP (12 atoms): 748 s on 16 vCPUs (AMD EPYC).", "r²SCAN+rVV10 single point and bands in VASP (12 atoms): 334 s on 32 vCPUs (Intel Xeon).", "rev-vdW-DF2 relaxation in VASP, 3 runs (4 to 12 atoms): 73 to 413 s each on 8 vCPUs (AMD EPYC).", "rev-vdW-DF2 single point and bands in VASP (12 atoms): 159 s on 16 vCPUs (Intel Xeon).", "rev-vdW-DF2 single point and bands with spin–orbit coupling in VASP (12 atoms): 963 s on 32 vCPUs (AMD EPYC).", "optB86b-vdW relaxation in VASP, 3 runs (4 to 12 atoms): 74 to 399 s each on 8 vCPUs (AMD EPYC, Intel Xeon).", "optB86b-vdW single point and bands in VASP (12 atoms): 284 s on 16 vCPUs (AMD EPYC).", "LDA relaxation in VASP, 3 runs (4 to 12 atoms): 49 to 335 s each on 8 vCPUs (AMD EPYC).", "LDA single point and bands in VASP (12 atoms): 253 s on 16 vCPUs (AMD EPYC).", "r²SCAN+rVV10 single points with spin in VASP (12 atoms): 1,119 s on 16 vCPUs (Intel Xeon).", "r²SCAN+rVV10 single points of the layers, together and alone, in VASP (12 atoms): 586 s on 16 vCPUs (AMD EPYC).", "HSE06-D3(BJ) single point in VASP (12 atoms): 2,288 s on 32 vCPUs (Intel Xeon)."]}